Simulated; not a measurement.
{"property": "formation energy and charge levels of a defect in a 2D semiconductor or insulator", "host": "monolayer ZrNCl (β)", "formula": "ZrNCl", "defect": "C on a site of Cl", "symbol": "C_Cl", "series": ["Atoms on a site of Cl, in monolayer ZrNCl, with what is put in changing", "Monolayers with C on the site of an anion, with the host changing"], "method": "Plane-wave PAW DFT in our DFT code, on a free-standing monolayer that repeats only in its plane, with no symmetry and no vibrations. r²SCAN+rVV10 made 67 rough relaxations in a cell of 72 sites at one k-point, from different sites, remade bonds, random moves and net spins, and from the lowest neutral shapes among 120 relaxations in the learned potential PET-MAD and in another. r²SCAN+rVV10 relaxed the lowest few at each charge in the main cell of 162 sites at Γ, and HSE06, which has no dispersion here, relaxed the lowest few of those, and each charge's shape at the next. r²SCAN+rVV10 also tried HSE06's lowest. rev-vdW-DF2 relaxed only r²SCAN+rVV10's lowest, or failing that HSE06's. Each of these three functionals has its own lattice, which is held. Forces were brought under 0.025 eV/Å. The charges from −2 to +2 were tried. The screened hybrid is a single point on HSE06's structure. It is r²SCAN with a share of exact exchange that follows the sheet's calculated screening, from 16% at short range to 100% at long range. Spin–orbit coupling is only in the values that name it, which are single points with any moment along the normal. Each listed charge's lowest state in the main cell was tested by our DFT code's search for lower electronic states. A charged cell is corrected to a lone defect by our own form of the dielectric-slab correction (after Komsa and others, Phys. Rev. X 4, 031044), with r²SCAN+rVV10's static polarisabilities and the far atoms' potentials.", "lab_check_and_known_error": "This kind missed its lab check for levels, sites and ionisation energies, and passed it for the type of doping. The levels were measured by tunnelling in Mo and W dichalcogenides on substrates, while these sheets are free, and are themselves uncertain by 0.1 to 0.35 eV. With spin–orbit shifts added, HSE06's one-electron levels missed 21 measured depths by 0.30 eV on average (14% of the gap, against a mark of 10%), mostly by being shallower, and ordered 87% of clearly different pairs rightly. Its charge transition levels missed 12 by 0.29 eV (15%), the screened hybrid's by 0.27 (14%), and both ordered only 55% rightly. HSE06 had the measured type of doping in 24 of 26 cases, and the site, shape or spin in 10 of 14, some of them measured on thicker crystals, and two hosts' ionisation energies missed by 3% on average. Before doubtful measurements were set aside those were 25 of 29, 10 of 15 and, for three hosts, 6%. No formation energy was checked against a measurement. In r²SCAN+rVV10, and mostly in Mo and W dichalcogenides, a cell about twice as large moved formation energies and levels by 0.02 eV on average (under 1% of the mean energy or gap), though a shallow carrier's can move by 0.2. In that functional VASP repeated 49 formation energies to 0.02 eV on average (0.7% of their mean size), and 99 levels to under 0.01 eV (0.3% of the gap). In 59 cases from across this kind, a search with three times the starts found an HSE06 state that was over 0.1 eV lower (4% of a typical gap) at 10 of 195 charges, by up to 0.85 eV, though at none in a Mo or W dichalcogenide.", "definitions": "A defect counts as named while its guests stay near their sites and no other atom leaves its own by most of a bond. Other defects of the same atoms, such as swaps, weren't searched in full. Charge transition levels are thermodynamic, between the lowest shapes and spins found at each charge, and include the weakly screened energy of charging a sheet in vacuum. Of the band gaps, only the screened hybrid's and G₀W₀'s have that energy too, so a level just beyond another method's edge (a negative depth) can be inside a free sheet's gap. The screened hybrid's depths can be a few tenths of an eV too large, as its gap is mostly wider than G₀W₀'s and lacks spin–orbit coupling. A substrate or a dielectric would narrow the gap, and make donors and acceptors shallower. A carrier spreads over the cell if its mean weight on the outer half of the atoms is over 60% of that on all. A charge that is only such a carrier isn't counted, and a method that doesn't hold a charge has no value for its levels. A defect that is positive at mid-gap acts as a donor, and one that is negative as an acceptor, while a neutral one may still be a deep trap. There two charges are given where a level lies within 0.1 eV, and a neutral defect's spread carrier counts as given up. The screening length is 2π times the in-plane polarisability. One-electron levels are Kohn–Sham eigenvalues above that method's valence band, aligned by the far atoms with no charge correction. They're among the ten bands on either side of the last filled one, less those that spread over the cell. Without spin or spin–orbit coupling each holds two electrons. HSE06's solid reservoirs have r²SCAN+rVV10's cells, which are scaled to its own minimum unless they hold layers, chains or molecules. In a limit that is rich in one of the host's elements, the monolayer sets the other's, and no further compound is considered. A method in which the monolayer is unstable against its elements has no such limits. Heights count from the bent sheet, and nearest atoms are in Å from the defect's middle, with z along the normal. Moments are Hirshfeld's. A small v is a vacancy.", "notes": ["The charge +3 wasn't tried, and may be stable too.", "In HSE06 the charge -1 is stable over less than 0.15 eV, which is within the method's error."], "host_values": {"lattice_constants_Å": {"HSE06": [3.604], "r²SCAN+rVV10": [3.604], "rev-vdW-DF2": [3.609]}, "bonds_in_HSE06_Å": {"Zr–N": [2.13, 2.15], "Zr–Cl": [2.75]}, "band_gap_eV": {"HSE06": 2.89, "screened hybrid": 3.88, "r²SCAN+rVV10": 2.19, "rev-vdW-DF2": 1.91, "r²SCAN+rVV10 with spin–orbit coupling": 2.19, "G₀W₀ from r²SCAN, on HSE06's structure": 3.54}, "valence_band_from_the_vacuum_eV": {"HSE06": -7.43, "screened hybrid": -7.97, "r²SCAN+rVV10": -6.95, "rev-vdW-DF2": -6.88, "r²SCAN+rVV10 with spin–orbit coupling": -6.95}, "static_screening_length_in_r²SCAN+rVV10_Å": 63.2, "carriers_trapped_by_the_perfect_sheet": {"about": "In the same cells and methods, the sheet with no defect was searched for a pair of holes or of electrons that traps itself, from joined atoms and broken bonds, and in HSE06 for a single carrier, from a few distortions. A positive depth means that they are lower trapped than in the band, and a negative one that the state is metastable. No barrier to trapping was calculated, and none of this was checked against a measurement.", "states": [{"carriers": "two holes", "structure_in_HSE06": "Of the host's atoms, these have drawn together: N–N from 2.69 to 1.55 Å.", "transition": "(+2/0)", "above_the_valence_band_eV": {"HSE06": -0.13, "screened hybrid": 0.3, "r²SCAN+rVV10": -0.67}}]}, "formation_energy_eV_per_formula_unit": {"HSE06": -5.98, "r²SCAN+rVV10": -6.49, "rev-vdW-DF2": -5.94}}, "formation_energy_when_neutral_eV": {"from graphite and Cl₂ gas": {"HSE06": 6.68, "r²SCAN+rVV10": 7.0, "rev-vdW-DF2": 6.66}}, "charge_with_the_Fermi_level_at_mid_gap": {"HSE06": "+1", "screened hybrid": "+1", "r²SCAN+rVV10": "+1", "rev-vdW-DF2": "+1"}, "charges_stable_within_the_gap": {"HSE06": [2, 1, 0, -1], "screened hybrid": [2, 1, 0, -1]}, "charge_transition_levels": [{"transition": "(+2/+1)", "from_the_vacuum_eV": {"HSE06": -6.76, "screened hybrid": -6.78, "r²SCAN+rVV10": -6.75, "rev-vdW-DF2": -6.88, "r²SCAN+rVV10 with spin–orbit coupling": -6.75}, "above_the_valence_band_eV": {"HSE06": 0.67, "screened hybrid": 1.19, "r²SCAN+rVV10": 0.19, "rev-vdW-DF2": -0.01, "r²SCAN+rVV10 with spin–orbit coupling": 0.19}, "below_the_conduction_band_eV": {"HSE06": 2.22, "screened hybrid": 2.69, "r²SCAN+rVV10": 2.0, "rev-vdW-DF2": 1.92, "r²SCAN+rVV10 with spin–orbit coupling": 2.0}}, {"transition": "(+1/0)", "from_the_vacuum_eV": {"HSE06": -5.37, "screened hybrid": -5.47, "r²SCAN+rVV10": -5.46, "rev-vdW-DF2": -5.53, "r²SCAN+rVV10 with spin–orbit coupling": -5.46}, "above_the_valence_band_eV": {"HSE06": 2.06, "screened hybrid": 2.5, "r²SCAN+rVV10": 1.48, "rev-vdW-DF2": 1.35, "r²SCAN+rVV10 with spin–orbit coupling": 1.48}, "below_the_conduction_band_eV": {"HSE06": 0.83, "screened hybrid": 1.38, "r²SCAN+rVV10": 0.71, "rev-vdW-DF2": 0.56, "r²SCAN+rVV10 with spin–orbit coupling": 0.71}}, {"transition": "(0/-1)", "from_the_vacuum_eV": {"HSE06": -4.58, "screened hybrid": -4.56, "r²SCAN+rVV10": -4.63, "rev-vdW-DF2": -4.89, "r²SCAN+rVV10 with spin–orbit coupling": -4.63}, "above_the_valence_band_eV": {"HSE06": 2.85, "screened hybrid": 3.41, "r²SCAN+rVV10": 2.31, "rev-vdW-DF2": 1.99, "r²SCAN+rVV10 with spin–orbit coupling": 2.31}, "below_the_conduction_band_eV": {"HSE06": 0.04, "screened hybrid": 0.47, "r²SCAN+rVV10": -0.12, "rev-vdW-DF2": -0.08, "r²SCAN+rVV10 with spin–orbit coupling": -0.12}}, {"transition": "(-1/-2)", "caution": "Some of these results are doubtful; see the notes after them.", "from_the_vacuum_eV": {"HSE06": -3.69, "screened hybrid": -3.91, "r²SCAN+rVV10": -3.91, "rev-vdW-DF2": -3.84, "r²SCAN+rVV10 with spin–orbit coupling": -3.9}, "above_the_valence_band_eV": {"HSE06": 3.74, "screened hybrid": 4.06, "r²SCAN+rVV10": 3.04, "rev-vdW-DF2": 3.03, "r²SCAN+rVV10 with spin–orbit coupling": 3.04}, "below_the_conduction_band_eV": {"HSE06": -0.85, "screened hybrid": -0.18, "r²SCAN+rVV10": -0.85, "rev-vdW-DF2": -1.12, "r²SCAN+rVV10 with spin–orbit coupling": -0.85}, "notes_on_the_results": {"caution": ["At the charge -2 the carrier is lower when spread over the cell in HSE06, where a higher state that holds it is counted."]}}], "agreement_of_the_methods": "HSE06, r²SCAN+rVV10 and rev-vdW-DF2 agree on the sign of the formation energy from the elements, and span 0.34 eV, or 5% of the largest. HSE06, screened hybrid, r²SCAN+rVV10 and rev-vdW-DF2 agree on its charge at mid-gap. From the vacuum, the 4 functionals' (+2/+1) levels span 0.13 eV, or 4% of HSE06's gap. From the vacuum, the 4 functionals' (+1/0) levels span 0.16 eV, or 6% of HSE06's gap. From the vacuum, the 4 functionals' (0/-1) levels span 0.33 eV, or 11% of HSE06's gap. From the vacuum, the 4 functionals' (-1/-2) levels span 0.22 eV, or 8% of HSE06's gap.", "states": [{"charge": 2, "method": "HSE06", "net_spin_μB": 1, "structure": "One C lies 0.82 Å inwards and 0.90 Å sideways from a site of Cl, with 1 N at 1.24 Å and 2 Zr at 2.30 Å. From it, that site's other neighbours are 2 N at 3.01 Å and 1 Zr at 3.18 Å. Of the host's atoms, these have drawn apart: N–Zr from 2.15 to 3.04 Å.", "largest_moments_μB": ["C 0.33", "Zr 0.16", "Zr 0.15", "N 0.15"], "Bader_charges_e": ["C +0.38"], "one_electron_levels_in_the_gap_eV": {"HSE06": ["0.41: up, filled, 35% on N, 32% on C, 24% on Zr, 8% on Cl", "2.08: down, empty, 35% on Zr, 29% on C, 28% on N, 8% on Cl"], "r²SCAN+rVV10 with spin–orbit coupling": ["0.30: filled", "1.27: empty", "2.03: empty", "2.07: empty"]}, "charge_correction_eV": 3.45, "nearest_atoms": ["C 0.00 0.00 2.35", "N 0.81 -0.47 1.54", "Zr 1.12 1.76 1.39", "Zr -0.97 -1.85 1.39", "Zr -2.60 1.50 1.33", "N -2.59 -0.62 0.94", "N -0.76 2.55 0.94", "Cl 2.93 0.56 3.16", "Cl 0.98 -2.82 3.16", "Zr 2.87 -1.66 1.44", "N -0.68 -1.61 -0.72", "N 1.06 1.39 -0.72", "Cl -2.56 3.54 3.12", "Cl -4.35 0.45 3.12", "Cl 1.06 3.67 3.16", "Cl -2.65 -2.75 3.16", "Zr 0.99 -0.57 -1.49", "N 2.91 2.63 0.87", "N -0.83 -3.83 0.87"]}, {"charge": 1, "method": "HSE06", "net_spin_μB": 0, "structure": "One C lies 0.94 Å inwards and 0.97 Å sideways from a site of Cl, with 1 N at 1.31 Å and 2 Zr at 2.19 Å. From it, that site's other neighbours are 2 N at 3.02 Å and 1 Zr at 3.20 Å. Of the host's atoms, these have drawn apart: N–Zr from 2.15 to 2.64 Å.", "Bader_charges_e": ["C -0.02"], "one_electron_levels_in_the_gap_eV": {"HSE06": ["0.83: filled, 34% on C, 32% on N, 27% on Zr, 6% on Cl"], "r²SCAN+rVV10 with spin–orbit coupling": ["0.76 (×2): filled", "2.08 (×2): empty"]}, "charge_correction_eV": 0.87, "nearest_atoms": ["C 0.42 -0.24 2.21", "N 1.21 -0.70 1.27", "Zr -0.57 -2.00 1.37", "Zr 1.45 1.50 1.37", "Zr -2.24 1.29 1.30", "N -2.25 -0.81 0.91", "N -0.42 2.35 0.91", "Cl 1.37 -2.99 3.16", "Cl 3.28 0.31 3.16", "Zr 3.20 -1.84 1.41", "N -0.38 -1.84 -0.78", "N 1.40 1.25 -0.78", "Cl -2.21 3.34 3.12", "Cl -4.00 0.25 3.12", "Cl 1.40 3.44 3.15", "Cl -2.28 -2.94 3.15", "Zr 1.34 -0.77 -1.37", "N 3.28 2.41 0.87", "N -0.45 -4.05 0.87", "N 3.04 -1.76 -0.71"]}, {"charge": 0, "method": "HSE06", "net_spin_μB": 1, "structure": "One C lies 1.04 Å inwards and 1.00 Å sideways from a site of Cl, with 1 N at 1.42 Å and 2 Zr at 2.12 Å. From it, that site's other neighbours are 2 N at 3.06 Å and 1 Zr at 3.14 Å.", "largest_moments_μB": ["C 0.45", "N 0.13", "Zr 0.07", "Zr 0.06", "Zr 0.06"], "Bader_charges_e": ["C -0.51"], "one_electron_levels_in_the_gap_eV": {"HSE06": ["0.75: up, filled, 34% on C, 33% on N, 27% on Zr, 5% on Cl", "1.58: up, filled, 43% on C, 30% on N, 22% on Zr, 5% on Cl", "0.92: down, filled, 34% on C, 31% on N, 29% on Zr, 5% on Cl"], "r²SCAN+rVV10 with spin–orbit coupling": ["0.66: filled", "0.81: filled", "1.41: filled"]}, "nearest_atoms": ["C 0.43 -0.25 2.10", "N 1.31 -0.75 1.10", "Zr -0.60 -1.94 1.34", "Zr 1.38 1.49 1.34", "Zr -2.20 1.27 1.28", "N -0.45 2.42 0.88", "N -2.32 -0.82 0.88", "Cl 1.37 -2.97 3.15", "Cl 3.26 0.30 3.15", "Zr 3.19 -1.84 1.41", "N -0.46 -1.84 -0.80", "N 1.37 1.32 -0.80", "Zr 1.33 -0.77 -1.20", "Cl -2.22 3.35 3.12", "Cl -4.01 0.25 3.12", "Cl 1.38 3.44 3.13", "Cl -2.29 -2.92 3.13", "N 3.27 2.41 0.86", "N -0.46 -4.04 0.86", "N 3.10 -1.79 -0.73", "N -2.20 1.27 -0.83"]}, {"charge": -1, "method": "HSE06", "net_spin_μB": 0, "structure": "One C lies 1.39 Å inwards and 0.64 Å sideways from a site of Cl, with 1 N at 1.48 Å and 3 Zr at 2.09 (×2) and 2.38 Å. From it, that site's other neighbours are 2 N at 2.80 Å.", "Bader_charges_e": ["C -0.94"], "one_electron_levels_in_the_gap_eV": {"HSE06": ["0.81: filled, 37% on N, 31% on C, 27% on Zr, 5% on Cl", "1.68: filled, 35% on C, 32% on N, 29% on Zr"], "r²SCAN+rVV10 with spin–orbit coupling": ["0.73 (×2): filled", "1.56 (×2): filled"]}, "charge_correction_eV": 0.85, "nearest_atoms": ["C 0.28 -0.16 1.74", "N 1.42 -0.82 1.08", "Zr -0.49 -2.05 1.31", "Zr 1.53 1.45 1.31", "Zr -1.75 1.01 1.33", "N -0.23 2.44 0.85", "N -2.23 -1.02 0.85", "Zr 1.43 -0.83 -1.18", "N -0.32 -1.99 -0.83", "N 1.56 1.27 -0.83", "Cl 1.45 -3.01 3.14", "Cl 3.33 0.25 3.14", "Zr 3.26 -1.88 1.40", "Cl -3.79 0.10 3.12", "Cl -1.99 3.23 3.12", "N -1.96 1.13 -0.81", "Cl 1.58 3.39 3.12", "Cl -2.15 -3.06 3.12", "Zr -0.25 2.29 -1.29", "Zr -2.11 -0.93 -1.29", "N 3.46 2.36 0.83", "N -0.32 -4.18 0.83", "N 3.22 -1.86 -0.74"], "next_states_found": [{"higher_by_eV": {"HSE06": 0.77}, "net_spin_μB": 2, "structure": "One C lies 0.57 Å inwards and 0.12 Å sideways from a site of Cl, with 3 Zr at 2.23 and 2.37 (×2) Å. From it, that site's other neighbours are 3 N at 2.69 (×2) and 2.88 Å."}]}, {"charge": -2, "method": "HSE06", "net_spin_μB": 1, "structure": "One C lies 0.68 Å inwards and 0.10 Å sideways from a site of Cl, with 3 Zr at 2.16 (×2) and 2.23 Å. From it, that site's other neighbours are 3 N at 2.64 and 2.80 (×2) Å.", "largest_moments_μB": ["C 0.56", "Zr 0.12", "N 0.07", "Zr 0.06", "Zr 0.06"], "Bader_charges_e": ["C -1.40"], "one_electron_levels_in_the_gap_eV": {"HSE06": ["0.64: up, filled, 43% on C, 33% on N, 18% on Zr, 5% on Cl", "0.95: up, filled, 49% on C, 24% on N, 23% on Zr", "1.03: up, filled, 50% on C, 24% on N, 22% on Zr", "1.19: down, filled, 50% on C, 25% on Zr, 21% on N", "1.30: down, filled, 49% on C, 24% on Zr, 23% on N", "2.77: down, empty, 40% on Zr, 33% on C, 21% on N, 5% on Cl"], "r²SCAN+rVV10 with spin–orbit coupling": ["0.54: filled", "0.94 (×2): filled", "1.12: filled", "1.16: filled", "2.02: empty"]}, "charge_correction_eV": 3.5, "nearest_atoms": ["C 0.00 0.00 2.43", "Zr -0.11 -1.89 1.39", "Zr 1.58 1.04 1.39", "Zr -1.70 0.98 1.36", "N 1.82 -1.05 0.83", "N -0.07 2.27 0.80", "N -2.00 -1.07 0.79", "Cl -1.86 3.16 3.11", "Cl -3.67 0.03 3.11", "Cl 1.74 -3.09 3.12", "Cl 3.54 0.04 3.12", "Cl 1.71 3.20 3.12", "Cl -1.91 -3.08 3.12", "N -0.09 -2.01 -0.86", "N 1.70 1.08 -0.86", "N -1.83 1.06 -0.84", "Zr 1.72 -0.99 -1.28", "Zr 3.54 -2.04 1.30"]}], "lowest_neutral_shapes_of_the_search": [{"method": "r²SCAN+rVV10, roughly, in the small cell", "above_the_lowest_eV": 0.0, "net_spin_μB": 1, "structure": "One C lies 1.02 Å inwards and 0.98 Å sideways from a site of Cl, with 1 N at 1.44 Å and 2 Zr at 2.13 Å. From it, that site's other neighbours are 2 N at 3.05 Å and 1 Zr at 3.11 Å."}, {"method": "r²SCAN+rVV10, roughly, in the small cell", "above_the_lowest_eV": 1.52, "net_spin_μB": 1, "structure": "One C lies 0.38 Å inwards from a site of Cl, with 3 Zr at 2.50 (×2) and 2.52 Å. From it, that site's other neighbours are 3 N at 2.78 and 2.83 (×2) Å."}], "run_times": ["r²SCAN+rVV10 single point in our DFT code (72 atoms): 18 s on 4 vCPUs (AMD EPYC).", "r²SCAN+rVV10 rough relaxations of the search, up to eight in turn, in our DFT code, 15 runs (72 atoms): 93 to 1,316 s each on 4 vCPUs (AMD EPYC, Intel Xeon).", "relaxations with a learned potential, and not DFT (72 atoms): 10 s on one shared H100.", "relaxations with the learned potential PET-MAD, and not DFT (72 atoms): 328 s on 16 vCPUs (AMD EPYC).", "r²SCAN+rVV10 single point in our DFT code, 7 runs (162 atoms): 43 to 441 s each on 16 vCPUs (AMD EPYC, Intel Xeon).", "r²SCAN+rVV10 relaxation in our DFT code, 6 runs (162 atoms): 149 to 645 s each on 16 vCPUs (AMD EPYC, Intel Xeon).", "HSE06 single point in our DFT code (162 atoms): 19 s on one H200.", "HSE06 relaxation in our DFT code, 13 runs (162 atoms): 16 to 46 s each on one H100.", "HSE06 search for a lower electronic state in our DFT code, 5 runs (162 atoms): 45 to 69 s each on one H100.", "r²SCAN+rVV10 search for a lower electronic state in our DFT code, 5 runs (162 atoms): 220 to 2,664 s each on 16 vCPUs (AMD EPYC, AMD EPYC 9755, Intel Xeon).", "screened hybrid single point in our DFT code (162 atoms): 34 s on one H200.", "screened hybrid single point with a search for a lower electronic state in our DFT code, 5 runs (162 atoms): 61 to 176 s each on one H100.", "rev-vdW-DF2 single point in our DFT code (162 atoms): 36 s on 16 vCPUs (AMD EPYC).", "rev-vdW-DF2 relaxation with a search for a lower electronic state in our DFT code, 5 runs (162 atoms): 165 to 486 s each on 16 vCPUs (AMD EPYC, AMD EPYC 9755, Intel Xeon).", "r²SCAN+rVV10 spin–orbit single point in our DFT code (162 atoms): 17 s on one H200.", "r²SCAN+rVV10 spin–orbit single point with a search for a lower electronic state in our DFT code, 5 runs (162 atoms): 25 to 51 s each on one H100."]}